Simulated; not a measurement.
{"film": "amorphous In–Zn oxide (In:Zn = 2:1)", "defect": "one added H", "method": "Plane-wave PAW DFT in VASP 6.6.1, with the potentials In_d, Ga_d_GW, Zn, O and H, at 450 eV, in a periodic amorphous cell of about 72 metal atoms, made self-consistent at the one k-point (¼, ¼, ¼). Each run begins with a rough one in PBEsol, which in a charged cell gives a BRMIX warning, as it starts from neutral atoms. Every run is a single point at a structure that r²SCAN relaxed in our DFT code, in a cell that a learned potential had quenched. A defect's structure is a minimum from a search about one site. It needn't be the lowest there, nor its charge the stable one. The cell has one defect for about 100 O, and a uniform background cancels any charge. Its O are matched to the perfect film's by the least movement, which also names any vacant site, and a distance from the defect is from the nearest of that site and its H. r²SCAN and LAK are meta-GGAs, and HSE06 is a screened hybrid. A shift is a core electron's binding energy, as XPS sees it, less its element's mean in the perfect cell. An initial-state shift has no hole, and is that of the depth of r²SCAN's 1s level, for the metals too. A shift with the hole comes from the cost in total energy of taking an electron from one atom's O 1s, In 3d, Ga 2p or Zn 2p shell and out of the cell, while the valence electrons relax, without spin, and the atoms and the other core electrons are held. That cost less the 1s level's depth is set against its mean over eight O, or two atoms of that metal, drawn at random from the perfect cell, and the difference is added to the initial-state shift. A defect's cell is aligned with the perfect one on the levels of the half of the atoms that lie furthest from the defect. The atoms described are any hydroxyl's O, the nearest metal to any H on metal and, where electrons are trapped, the nearby metal or pair of metals whose spheres gain most s electrons in r²SCAN. Beside an H, those must also match the metals that hold the electrons in our DFT code. If that leaves no O or no metal, the most changed one is added, which is that within 4 Å whose 1s level the defect moves most, up or down. In, Ga and Zn count as bonded to O within 2.65, 2.35 and 2.5 Å, and to H within 2.45, 2.2 and 2.25, and H to O within 1.3.", "film's_making": "The film is modelled by 8 cubic, periodic and stoichiometric cells of 168 atoms, with no surface and no hydrogen of their own. A learned potential cooled each from a melt, at 30 K/ps from 1,900 to 700 K, at no pressure. Most compositions were cooled more slowly, but those like this one then tend to crystallise. r²SCAN relaxed the cells to zero pressure, though a cube keeps a shear stress of about 1 GPa, and aged them: it put a vacancy (neutral, and +2) or a proton at each O, or a hydride beside each metal atom, relaxed, undid that and relaxed again, and kept any form that was over 0.04 eV lower with no O–O or metal–metal bond. A wider search can still find lower ones. A sputtered or ALD film isn't made so, and its structure may differ.", "known_errors": "An initial-state shift can have the wrong sign beside a defect: in our first 450 or so defects, r²SCAN's hole added 0.4 to 1.0 eV at a hydroxyl, and took 0.3 to 1.0 eV from a metal with trapped electrons, 0.2 ± 0.1 from a hydride's metal and 0.1 ± 0.2 from an O beside a vacancy. Beside a charged defect that was alone, with no free carriers, the shifts would be roughly 0.2 eV higher for each positive charge and lower for each negative one, which can be 100% of them, and that isn't added. The few drawn atoms leave the zero of the shifts with a hole unsure by about 0.04 eV, or 8% of a shift of 0.5 eV. In five defects' cells, a cutoff of 600 eV or four k-points moved r²SCAN's shifts by at most 0.01 eV, or 2% of their mean size. Between gases, such shifts were within about 5% of those of PySCF with all electrons, though each metal had only two or three gases. No larger cell was tried, and no second code has repeated a film.", "lab_check": "Against hydroxyls' measured O 1s shifts in eight crystalline hydroxides and oxyhydroxides, r²SCAN's were 14% (0.16 eV) off on average, mostly too small, which passes our bar of 25%. LAK's and HSE06's were 12% off. In amorphous InGaZnO₄, ZnGa₂O₄ and ZnAl₂O₄, seven separations of O 1s from a metal's line, less the same in that metal's own oxide, were 92% (0.23 eV) off in r²SCAN, which misses that bar, though the sources themselves scatter by 0.1 to 0.3 eV. The shifts of metal–metal bonds in GaSe and InSe had the right sign and were 33% too small, but are too few for a test. No shift at a vacancy or a hydride was checked.", "series": "XPS shifts: added H atoms in amorphous In–Zn oxide (In:Zn = 2:1)", "cell": {"name": "cell 1, site 102", "atoms_with_no_defect": "In48 Zn24 O96", "side_Å": 13.05, "film's_density_g/cm³": 6.48}, "charge": "−1", "hydrogen_is": "a hydroxyl", "atoms_within_4_Å_of_the_defect_or_described_below,_by_their_numbers_in_this_cell,_xyz_in_Å": "H 168: 0.00 0.00 0.00; O 122: 0.63 -0.72 0.18; O 102: -0.75 1.75 0.03; In 12: 2.29 0.36 1.06; In 16: 0.22 -2.29 1.57; In 28: -2.70 0.87 -0.02; O 135: -1.59 -1.66 -1.74; O 114: 2.47 1.25 -0.93; O 124: 1.05 1.51 2.45; In 22: -0.47 2.35 -1.96; In 35: -0.72 2.60 1.99; O 152: 1.99 -1.32 2.45; In 8: -2.92 -1.92 -0.06; O 163: -0.75 -1.27 3.20; O 109: -2.48 1.37 -2.15; O 94: 0.66 -3.65 -0.22; O 85: -1.68 -3.20 1.16; In 42: -0.17 -3.16 -2.19; O 118: 0.44 1.44 -3.55; O 104: -2.67 1.67 2.27; Zn 52: -2.25 -0.07 3.20", "about_this_form": ["Its H is bonded as at charge +1, and metals nearby trap the two further electrons. Except in Ga-rich films with no In, such forms nearly always lie over their site's form at +1 in HSE06, even with the Fermi level at the conduction edge.", "The film doesn't go back once this defect is undone, so its changes include a lasting rearrangement."], "atoms": [{"line": "O 1s of atom 122", "is": "a hydroxyl's O", "neighbours_(and_how_many_O_each_metal_has)": "In at 2.14 Å (6 O), In at 2.17 Å (6 O); H at 0.976 Å", "from_the_defect_Å": 0.98, "in_the_perfect_film": "Zn at 1.99 Å (5 O), In at 2.01 Å (5 O), In at 2.05 Å (5 O)", "moved_from_there_Å": 3.08, "initial-state_shift_in_r²SCAN_eV": -0.08, "of_which_the_change_from_the_perfect_film_eV": 0.37, "shift_with_the_hole_eV": {"r²SCAN": 0.71, "LAK": 0.85, "HSE06": 0.7}}, {"line": "In 3d of atom 28", "is": "a metal with a share of the trapped electrons", "neighbours": "O at 2.14, 2.16, 2.20 and 2.42 Å; nearest metal In at 2.80 Å", "from_the_defect_Å": 2.84, "in_the_perfect_film": "O at 2.01, 2.07, 2.13, 2.14 and 2.31 Å; nearest metal In at 3.14 Å", "moved_from_there_Å": 0.34, "s_electrons_gained_in_r²SCAN": 0.11, "initial-state_shift_in_r²SCAN_eV": 0.14, "of_which_the_change_from_the_perfect_film_eV": 0.51, "shift_with_the_hole_eV": {"r²SCAN": -0.4, "LAK": -0.46, "HSE06": -0.43}}, {"line": "In 3d of atom 8", "is": "a metal with a share of the trapped electrons", "neighbours": "O at 2.14, 2.14, 2.16 and 2.16 Å; nearest metal In at 2.80 Å", "from_the_defect_Å": 3.5, "in_the_perfect_film": "O at 2.05, 2.09, 2.12, 2.12 and 2.13 Å; nearest metal Zn at 3.24 Å", "moved_from_there_Å": 0.38, "s_electrons_gained_in_r²SCAN": 0.07, "initial-state_shift_in_r²SCAN_eV": -0.03, "of_which_the_change_from_the_perfect_film_eV": 0.49, "shift_with_the_hole_eV": {"r²SCAN": -0.48, "LAK": -0.58, "HSE06": -0.5}}], "other_atoms_within_4_Å": {"columns": "the atom (and its neighbours), its distance from the defect in Å, its initial-state shift in r²SCAN, and the change in that from the perfect film, in eV", "rows": ["O 102 (In3) 1.90 -0.29 0.30", "In 12 (6 O, was 5 O) 2.55 -0.15 -0.46", "In 16 (6 O, was 5 O) 2.79 0.02 -0.23", "O 135 (In3) 2.88 -0.30 -0.11", "O 114 (In2Zn) 2.92 -0.23 -0.34", "O 124 (In3) 3.06 -0.20 0.01", "In 22 (5 O) 3.09 -0.14 -0.02", "In 35 (5 O, was 6 O) 3.35 -0.05 0.34", "O 152 (In3Zn, was In2Zn) 3.42 -0.30 -0.37", "O 163 (In3Zn) 3.53 -0.24 0.29", "O 109 (In4) 3.55 -0.30 -0.19", "O 94 (In3Zn) 3.72 0.27 0.04", "O 85 (In4) 3.80 0.03 -0.03", "In 42 (5 O) 3.85 0.26 -0.02", "O 118 (In2Zn) 3.86 -0.28 -0.18", "O 104 (In3Zn2) 3.88 0.22 0.47", "Zn 52 (4 O, was 5 O) 3.92 0.28 0.78"]}, "initial-state_shifts_in_r²SCAN_of_the_cell's_95_O_other_than_a_hydroxyl's": {"mean_change_from_the_perfect_film_of_the_11_within_4_Å_eV": -0.01, "greatest_eV": {"here": 0.89, "at_the_same_sites_in_the_perfect_film": 0.78}, "number_over_+0.8_eV": {"here": 1, "at_the_same_sites_in_the_perfect_film": 0}}, "rough_addition_to_the_shifts_beside_the_defect_if_it_were_alone,_with_no_background_or_free_carriers,_as_a_point_charge_in_the_film's_calculated_static_permittivity_eV": -0.18, "mean_seconds_for_one_hole_on_16_vCPUs,_with_the_last_two_starting_from_r²SCAN's_orbitals": {"the start in PBEsol": 252, "r²SCAN": 441, "LAK": 574, "HSE06": 2577}, "run_times": ["r²SCAN ground state, with core levels and field gradients, in VASP, 2 runs (168 to 169 atoms): 621 to 677 s each on 16 vCPUs (AMD EPYC).", "single points with a core hole in r²SCAN, then LAK, then HSE06, in VASP, 3 runs (169 atoms): 2,952 to 4,828 s each on 16 vCPUs (AMD EPYC).", "LAK ground state, with core levels and field gradients, in VASP (169 atoms): 548 s on 16 vCPUs (AMD EPYC).", "HSE06 ground state, with core levels and field gradients, in VASP (169 atoms): 2,662 s on 16 vCPUs (AMD EPYC)."]}